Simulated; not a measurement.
{"formula": "Na(H3PO4)(HSO4)", "space_group": "P2_1", "property": "electronic permittivity and Born charges", "method": {"name": "HSE06 perturbation theory, with the ions held, on the structure from r²SCAN+rVV10", "program": "dft", "known_error": "In our tests of HSE06 on 19 crystals without moments, the electronic permittivity was typically 2% from the measured one, and at worst 35% too low, but no tested crystal was molecular or hydrogen-bonded."}, "notes": ["The indices and the reflectance, at normal incidence, hold well below the gap and above the vibrations, and the polarisability is by Clausius and Mossotti's relation. A single permittivity is a mean over directions, and the single index and the reflectance follow from the mean electronic permittivity. The principal indices are listed lowest first, and the birefringence is their spread.", "Tensors have x along a and y in the plane of a and b, and a Born tensor is that of the atom at its site's listed position, with a row for each direction of the field. An element's sites are numbered in the structure's order.", "The structure's stability wasn't tested in HSE06.", "The remaining notes are on the crystal's structure and ground state.", "The gap in r²SCAN+rVV10 is typically 20 to 30% too narrow, by our tests."], "structure": {"cell": {"a": 5.416, "b": 6.71, "c": 8.483, "beta": 96.43}, "sites": [["Na", "2a", 0.0133, 0, 0.4461], ["H", "2a", 0.0884, 0.6398, 0.927], ["H", "2a", 0.1552, 0.5504, 0.2476], ["H", "2a", 0.4325, 0.0427, 0.868], ["H", "2a", 0.4556, 0.516, 0.7761], ["P", "2a", 0.1235, 0.251, 0.8803], ["S", "2a", 0.4588, 0.2676, 0.3613], ["O", "2a", 0.0105, 0.6374, 0.2664], ["O", "2a", 0.0466, 0.7643, 0.9853], ["O", "2a", 0.1799, 0.4596, 0.8286], ["O", "2a", 0.2862, 0.2766, 0.4802], ["O", "2a", 0.2798, 0.7684, 0.5791], ["O", "2a", 0.3622, 0.1361, 0.9429], ["O", "2a", 0.3999, 0.0609, 0.2801], ["O", "2a", 0.3999, 0.4234, 0.2396]], "relaxed_in": "r²SCAN+rVV10", "starting_structure": "a calculated one from the Materials Project"}, "values": {"electronic_permittivity": 2.24, "refractive_index": 1.5, "principal_refractive_indices": [1.467, 1.51, 1.514], "birefringence": 0.047, "reflectance_below_the_gap": 0.04, "electronic_polarisability_Å3_per_formula_unit": 10.7, "electronic_permittivity_tensor": [[2.26, 0, -0.06], [0, 2.28, 0], [-0.06, 0, 2.18]], "born_charges_e": [{"site": "Na", "mean": 1.16, "tensor": [[1.26, -0.01, 0.02], [0.04, 1.07, 0.03], [-0.02, -0.11, 1.16]]}, {"site": "H1", "mean": 0.84, "tensor": [[0.58, -0.46, -0.28], [-0.39, 1.19, 0.55], [-0.25, 0.61, 0.75]]}, {"site": "H2", "mean": 0.81, "tensor": [[1.22, -0.64, 0], [-0.76, 0.89, 0.04], [0.3, -0.16, 0.32]]}, {"site": "H3", "mean": 0.81, "tensor": [[0.83, -0.51, -0.47], [-0.51, 0.88, 0.5], [-0.4, 0.38, 0.73]]}, {"site": "H4", "mean": 0.77, "tensor": [[1.13, 0.35, -0.31], [0.71, 0.56, -0.28], [-0.47, -0.14, 0.62]]}, {"site": "P", "mean": 3.33, "tensor": [[3.22, 0.13, 0.22], [0.18, 3.65, -0.26], [-0.1, 0.16, 3.13]]}, {"site": "S", "mean": 3.35, "tensor": [[3.11, -0.29, -0.06], [-0.14, 3.59, -0.23], [0.06, -0.16, 3.34]]}, {"site": "O1", "mean": -1.41, "tensor": [[-1.45, 0.58, -0.38], [0.62, -1.43, 0.33], [-0.42, 0.43, -1.34]]}, {"site": "O2", "mean": -1.35, "tensor": [[-1.25, 0.3, 0.56], [0.32, -1.3, -0.39], [0.58, -0.28, -1.51]]}, {"site": "O3", "mean": -1.63, "tensor": [[-1.42, -0.16, 0.27], [-0.33, -2.24, 0.18], [0.34, -0.04, -1.22]]}, {"site": "O4", "mean": -1.26, "tensor": [[-1.46, 0.05, 0.53], [0.05, -0.97, 0.01], [0.57, 0.01, -1.36]]}, {"site": "O5", "mean": -1.27, "tensor": [[-1.77, -0.06, -0.34], [-0.02, -0.99, 0.01], [-0.43, 0.01, -1.04]]}, {"site": "O6", "mean": -1.33, "tensor": [[-1.63, 0.65, 0], [0.64, -1.39, -0.06], [0.09, -0.15, -0.98]]}, {"site": "O7", "mean": -1.27, "tensor": [[-1.05, 0.21, 0.19], [0.25, -1.67, -0.59], [0.2, -0.46, -1.08]]}, {"site": "O8", "mean": -1.56, "tensor": [[-1.33, 0.23, 0.05], [0.25, -1.84, 0.84], [-0.06, 0.77, -1.51]]}]}, "ground_state": {"method": "r²SCAN+rVV10", "program": "dft", "energy_above_hull_meV_per_atom": 0, "magnetic_order": "none"}, "notes_on_the_results": {"notes": ["Light that passes straight through the layers has indices of 1.502 and 1.510, which differ by 0.008."]}, "run_times": {"this_property": ["HSE06 single point (30 atoms, 12 k-points): 18 s on 16 vCPUs (AMD EPYC).", "HSE06 DFPT permittivity and Born charges with their ground state (30 atoms, 12 k-points, further k-points of its own for the field's response): 72 s on 16 vCPUs (AMD EPYC).", "Together these used 24 vCPU-minutes."]}}